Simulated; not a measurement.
{"material": "amorphous Ge₀.₉Ca₀.₁O₁.₉ on Si₃Ge", "family": "amorphous insulators on silicon, germanium and other cubic channels", "design": {"channel": "Si3Ge", "host": "Ge", "guest": "Ca", "share": 0.1, "nitrogen": 0}, "what": "one periodic stack of amorphous Ge₀.₉Ca₀.₁O₁.₉ and Si₃Ge(001), with two interfaces", "formula": "Ca4Ge64O100Si64", "method": "A stack is periodic, with two abrupt interfaces on Si₃Ge(001), and has no native oxide, interlayer, hydrogen or fixed charge. The insulator has just enough extra anions to take the electrons of the faces' cut bonds. The channel is an unstrained, ordered cell of eight atoms, and not a random alloy. The insulator was melted and quenched between the faces by the learned potential PET-MAD, with every mass set to 25 u, under restraints that keep the channel whole, its back bonds free of anions, the anions apart and the film unpolarised. Then r²SCAN relaxed it for up to about eight steps at one k-point, with the channel's inner planes held, and lined up the two sides by the potentials at their atoms. The insulator's edges are medians over 6 cells of the glass alone, which PET-MAD quenched and r²SCAN relaxed. They are from PBE0 with 1/ε∞ of exact exchange, in one snapshot of PET-MAD's zero-point and 300 K vibrations. The channel's edges are HSE06's at r²SCAN's lattice, with the valence edge raised as spin–orbit coupling raises r²SCAN's. The code is our DFT code, but for the channel's lattice and spin–orbit shift and the glass's ε∞, which are VASP's.", "check_against_measurements": {"summary": "This method failed its check, against internal photoemission from one group on 12 channels and photoemission from seven groups on silicon. Between channels, a change in the insulator's conduction edge over the channel's valence edge was 0.68 eV off (root mean square), where 0.5 was allowed and predicting no change gives 0.70. A change of insulator was 0.69 eV off for electrons, against 0.64, and 0.87 for holes, against 0.92. Without silica, both were about twice as far off as predicting no change. Against internal photoemission, the conduction edges of insulators other than silica lay 0.5 eV too low on silicon, on average, and 0.5 eV too high on germanium. Barriers for holes were 0.7 eV too high on average, and Al₂O₃'s and HfO₂'s on silicon 0.9 to 2.3 eV too high. Nine of the alloy channels weren't compared, SiGe among them. The channel's gap, which the barrier for electrons subtracts, is unchecked, as are the density, the permittivity and the bonds.", "properties": {}}, "caveats": ["The potential feels no long-range field, and it sets where the ions near the interface end up, and so the interface's dipole. Melting eight pairs again in r²SCAN moved their mean barriers by up to 0.7 eV, and the standard errors leave that out.", "A stack has a gap if r²SCAN gives it over 0.3 eV at its one k-point. The others are averaged in, and the mean is unsound if they are the majority.", "By our own rule, a cell is partly crystallised if its cations' strongest Bragg peak is over half a perfect crystal's. Glassy ones have 0.15 to 0.4 of it, and some lie between.", "The hybrid's gaps of these glasses can miss those of real films by about 2 eV either way. Silica's is 9.9 eV against a measured 8.9 (Afanas'ev and Stesmans, 2000)."], "this_stack": {"electron_barrier_ev": null, "hole_barrier_ev": null, "r2scan_gap_at_one_k_point_ev": 0.147}, "mean_of_all_stacks": {"electron_barrier_ev": null, "hole_barrier_ev": null, "percent_with_a_gap": 30.0}, "partly_crystallised": false, "strongest_bragg_peak_of_the_cations": 0.216, "mean_atom_of_the_channel_faces": {"bonds_to_insulator_anions": 2.0, "bonds_to_insulator_cations": 0.0, "bonds_along_the_face": 0.0, "share_with_under_four_bonds": 0.0}, "largest_force_left_ev_angstrom": 0.079, "quench_ps": 13.8, "structure_from_learned_potential": {"lattice_angstrom": [[10.99, 0.0, 0.0], [0.0, 10.99, 0.0], [0.0, 0.0, 32.562]], "sites_fractional": [["Si", 0.0248, 0.0277, 0.4205], ["Si", 0.2365, 0.2276, 0.4255], ["Si", 0.0181, 0.5267, 0.423], ["Si", 0.2456, 0.713, 0.4199], ["Si", 0.5418, 0.0249, 0.4271], ["Si", 0.7416, 0.2362, 0.4195], ["Si", 0.5192, 0.5219, 0.4176], ["Si", 0.7394, 0.7133, 0.4268], ["Ge", 0.1234, 0.3705, 0.3835], ["Si", 0.3852, 0.1239, 0.3847], ["Ge", 0.132, 0.8725, 0.3838], ["Si", 0.3841, 0.6258, 0.3742], ["Ge", 0.6216, 0.3686, 0.3791], ["Si", 0.8807, 0.1277, 0.3779], ["Ge", 0.6357, 0.8712, 0.3851], ["Si", 0.8783, 0.6251, 0.3794], ["Si", 0.0022, 0.2528, 0.3372], ["Ge", 0.2565, 0.0011, 0.3398], ["Si", 0.0015, 0.7533, 0.3387], ["Ge", 0.2491, 0.4957, 0.3375], ["Si", 0.4954, 0.2471, 0.3377], ["Ge", 0.7532, 0.9981, 0.3382], ["Si", 0.5072, 0.758, 0.3374], ["Ge", 0.7508, 0.4994, 0.3377], ["Si", 0.1236, 0.1264, 0.2953], ["Si", 0.3764, 0.3736, 0.2953], ["Si", 0.1236, 0.6264, 0.2953], ["Si", 0.3764, 0.8736, 0.2953], ["Si", 0.6236, 0.1264, 0.2953], ["Si", 0.8764, 0.3736, 0.2953], ["Si", 0.6236, 0.6264, 0.2953], ["Si", 0.8764, 0.8736, 0.2953], ["Si", 0.9986, 0.0014, 0.2541], ["Si", 0.2514, 0.2486, 0.2541], ["Si", 0.9986, 0.5014, 0.2541], ["Si", 0.2514, 0.7486, 0.2541], ["Si", 0.4986, 0.0014, 0.2541], ["Si", 0.7514, 0.2486, 0.2541], ["Si", 0.4986, 0.5014, 0.2541], ["Si", 0.7514, 0.7486, 0.2541], ["Ge", 0.1236, 0.3736, 0.2119], ["Si", 0.3764, 0.1264, 0.2119], ["Ge", 0.1236, 0.8736, 0.2119], ["Si", 0.3764, 0.6264, 0.2119], ["Ge", 0.6236, 0.3736, 0.2119], ["Si", 0.8764, 0.1264, 0.2119], ["Ge", 0.6236, 0.8736, 0.2119], ["Si", 0.8764, 0.6264, 0.2119], ["Si", 0.9986, 0.2486, 0.1688], ["Ge", 0.2514, 0.0014, 0.1688], ["Si", 0.9986, 0.7486, 0.1688], ["Ge", 0.2514, 0.5014, 0.1688], ["Si", 0.4986, 0.2486, 0.1688], ["Ge", 0.7514, 0.0014, 0.1688], ["Si", 0.4986, 0.7486, 0.1688], ["Ge", 0.7514, 0.5014, 0.1688], ["Si", 0.1236, 0.1264, 0.1266], ["Si", 0.3764, 0.3736, 0.1266], ["Si", 0.1236, 0.6264, 0.1266], ["Si", 0.3764, 0.8736, 0.1266], ["Si", 0.6236, 0.1264, 0.1266], ["Si", 0.8764, 0.3736, 0.1266], ["Si", 0.6236, 0.6264, 0.1266], ["Si", 0.8764, 0.8736, 0.1266], ["Si", 0.9958, 0.0018, 0.0858], ["Si", 0.2598, 0.247, 0.0849], ["Si", 0.9959, 0.5003, 0.086], ["Si", 0.2537, 0.7492, 0.0835], ["Si", 0.502, 0.9996, 0.0818], ["Si", 0.7526, 0.2494, 0.0847], ["Si", 0.4973, 0.4993, 0.0831], ["Si", 0.754, 0.7482, 0.0836], ["Ge", 0.123, 0.3705, 0.0477], ["Si", 0.3894, 0.137, 0.0383], ["Ge", 0.1171, 0.8742, 0.0441], ["Si", 0.3795, 0.6273, 0.0387], ["Ge", 0.6206, 0.3648, 0.0418], ["Si", 0.883, 0.1322, 0.0426], ["Ge", 0.6353, 0.8736, 0.0382], ["Si", 0.878, 0.6213, 0.0412], ["Si", 0.0185, 0.2455, 0.0006], ["Ge", 0.2212, 0.0339, 0.0053], ["Si", 0.0174, 0.7286, 0.0], ["Ge", 0.218, 0.5138, 0.0013], ["Si", 0.5398, 0.2304, 0.9898], ["Ge", 0.7618, 0.0187, 0.9933], ["Si", 0.5287, 0.728, 0.9968], ["Ge", 0.73, 0.5086, 0.9974], ["O", 0.9361, 0.7886, 0.9649], ["O", 0.6393, 0.4466, 0.7113], ["Ge", 0.8692, 0.3725, 0.9206], ["O", 0.1841, 0.6003, 0.6461], ["O", 0.4607, 0.0518, 0.9266], ["O", 0.8414, 0.354, 0.7498], ["Ca", 0.6256, 0.0357, 0.7807], ["O", 0.2252, 0.4257, 0.9558], ["O", 0.2274, 0.8491, 0.6557], ["Ca", 0.5733, 0.4015, 0.8967], ["O", 0.8625, 0.8215, 0.8828], ["O", 0.8579, 0.698, 0.5632], ["Ge", 0.1153, 0.0684, 0.5864], ["O", 0.0284, 0.5093, 0.7462], ["O", 0.6463, 0.1304, 0.9802], ["O", 0.4107, 0.906, 0.5473], ["O", 0.4349, 0.5275, 0.6565], ["Ge", 0.1876, 0.9217, 0.8759], ["O", 0.0191, 0.7471, 0.6995], ["O", 0.6357, 0.6727, 0.6779], ["O", 0.6454, 0.8281, 0.5357], ["Ge", 0.1932, 0.511, 0.7572], ["O", 0.6018, 0.4163, 0.7901], ["O", 0.6834, 0.5246, 0.6167], ["O", 0.8393, 0.9928, 0.9458], ["Ge", 0.6015, 0.2015, 0.668], ["O", 0.9658, 0.9792, 0.4629], ["Ge", 0.7718, 0.221, 0.8461], ["O", 0.7149, 0.2994, 0.6491], ["Ge", 0.366, 0.5828, 0.4941], ["O", 0.264, 0.9436, 0.9633], ["O", 0.4774, 0.797, 0.9567], ["O", 0.7753, 0.0543, 0.8381], ["O", 0.869, 0.4988, 0.6742], ["O", 0.0324, 0.3117, 0.6895], ["Ge", 0.0833, 0.771, 0.7488], ["Ge", 0.328, 0.1517, 0.8382], ["O", 0.6443, 0.1299, 0.4346], ["Ge", 0.6475, 0.4553, 0.5698], ["Ge", 0.8327, 0.7197, 0.7928], ["O", 0.1037, 0.0603, 0.5329], ["O", 0.4722, 0.0755, 0.8358], ["Ge", 0.9408, 0.4188, 0.714], ["O", 0.2397, 0.7177, 0.571], ["O", 0.1121, 0.1409, 0.9828], ["O", 0.4062, 0.7459, 0.6973], ["O", 0.1179, 0.6317, 0.9838], ["O", 0.6258, 0.6191, 0.4284], ["Ge", 0.5102, 0.5412, 0.7946], ["Ge", 0.6794, 0.3323, 0.7522], ["Ge", 0.5471, 0.9467, 0.5235], ["O", 0.0295, 0.948, 0.6069], ["O", 0.7487, 0.4504, 0.9454], ["O", 0.8815, 0.2119, 0.9117], ["O", 0.7059, 0.2206, 0.7946], ["O", 0.2642, 0.0507, 0.606], ["O", 0.2573, 0.122, 0.7905], ["Ge", 0.2586, 0.0051, 0.6575], ["Ge", 0.4885, 0.6759, 0.6572], ["O", 0.0995, 0.8316, 0.9094], ["O", 0.3662, 0.3035, 0.8458], ["O", 0.3042, 0.7078, 0.4659], ["Ge", 0.7387, 0.1621, 0.5523], ["O", 0.8521, 0.1493, 0.5138], ["O", 0.9885, 0.4679, 0.8997], ["Ge", 0.9185, 0.8347, 0.5882], ["Ge", 0.3894, 0.9087, 0.9333], ["O", 0.7842, 0.7336, 0.4736], ["O", 0.7339, 0.8419, 0.8083], ["O", 0.9406, 0.2299, 0.8344], ["O", 0.1598, 0.0993, 0.6842], ["Ge", 0.3973, 0.3143, 0.5977], ["O", 0.1345, 0.2721, 0.8921], ["O", 0.1321, 0.1236, 0.4325], ["O", 0.1336, 0.6191, 0.419], ["O", 0.2484, 0.4355, 0.7125], ["O", 0.8065, 0.8731, 0.6257], ["O", 0.5498, 0.6737, 0.7688], ["O", 0.7963, 0.714, 0.7396], ["Ge", 0.7454, 0.7069, 0.5259], ["Ge", 0.645, 0.726, 0.7289], ["O", 0.812, 0.5892, 0.8181], ["O", 0.2632, 0.4868, 0.5175], ["O", 0.8167, 0.1121, 0.5946], ["Ge", 0.1108, 0.7453, 0.6568], ["O", 0.1634, 0.4387, 0.8056], ["O", 0.3333, 0.8529, 0.8877], ["O", 0.6484, 0.0526, 0.6565], ["Ge", 0.7574, 0.9078, 0.8573], ["O", 0.7779, 0.3759, 0.8688], ["O", 0.4939, 0.4177, 0.5718], ["O", 0.0243, 0.7205, 0.612], ["O", 0.6185, 0.9203, 0.8833], ["O", 0.2423, 0.077, 0.8751], ["Ge", 0.0309, 0.1737, 0.6643], ["O", 0.4812, 0.7499, 0.6106], ["O", 0.5991, 0.8835, 0.726], ["O", 0.6194, 0.6211, 0.9813], ["O", 0.2711, 0.3784, 0.6239], ["O", 0.4725, 0.2281, 0.636], ["Ge", 0.3915, 0.7572, 0.5661], ["O", 0.4507, 0.4906, 0.4605], ["Ge", 0.2835, 0.4829, 0.6639], ["O", 0.4617, 0.529, 0.8467], ["O", 0.8926, 0.9072, 0.5392], ["O", 0.3577, 0.4987, 0.7811], ["Ge", 0.2327, 0.3262, 0.5174], ["O", 0.0823, 0.3099, 0.5229], ["Ge", 0.9516, 0.8918, 0.9219], ["O", 0.4003, 0.0074, 0.6826], ["Ge", 0.3083, 0.4526, 0.8348], ["O", 0.9833, 0.7726, 0.7895], ["Ge", 0.01, 0.1773, 0.8808], ["O", 0.4568, 0.6566, 0.5299], ["O", 0.2067, 0.6715, 0.7547], ["Ge", 0.7972, 0.0263, 0.6394], ["O", 0.6361, 0.2015, 0.8813], ["O", 0.7286, 0.3229, 0.5532], ["Ca", 0.9464, 0.4441, 0.8206], ["Ge", 0.5541, 0.0664, 0.8836], ["O", 0.6038, 0.2057, 0.7231], ["O", 0.3251, 0.2501, 0.5546], ["Ge", 0.718, 0.4559, 0.6646], ["O", 0.3952, 0.9257, 0.7665], ["Ge", 0.4394, 0.8901, 0.7165], ["O", 0.9585, 0.3445, 0.9701], ["O", 0.237, 0.5106, 0.879], ["O", 0.4978, 0.313, 0.9532], ["O", 0.1516, 0.9156, 0.7418], ["O", 0.0559, 0.1979, 0.6114], ["O", 0.602, 0.0885, 0.5409], ["Ca", 0.9015, 0.3749, 0.5077], ["O", 0.8053, 0.3175, 0.4519], ["O", 0.0202, 0.0197, 0.8849], ["Ge", 0.9578, 0.0278, 0.5139], ["O", 0.6917, 0.5524, 0.5291], ["O", 0.9728, 0.516, 0.4679], ["O", 0.5079, 0.9648, 0.4712], ["O", 0.9001, 0.0867, 0.6753], ["Ge", 0.1279, 0.597, 0.582], ["Ge", 0.2441, 0.9645, 0.782], ["O", 0.2898, 0.2737, 0.4688], ["O", 0.1836, 0.8845, 0.8231], ["Ge", 0.1419, 0.4235, 0.9103]]}, "structure_after_r2scan": {"lattice_angstrom": [[10.99, 0.0, 0.0], [0.0, 10.99, 0.0], [0.0, 0.0, 32.562]], "sites_fractional": [["Si", 0.0194, 0.0281, 0.4216], ["Si", 0.2304, 0.2263, 0.4261], ["Si", 0.0125, 0.5278, 0.4256], ["Si", 0.2407, 0.7129, 0.4219], ["Si", 0.5347, 0.0264, 0.4266], ["Si", 0.7354, 0.2347, 0.4208], ["Si", 0.5131, 0.5226, 0.4198], ["Si", 0.7324, 0.7137, 0.4272], ["Ge", 0.1193, 0.3719, 0.3842], ["Si", 0.3799, 0.1249, 0.3843], ["Ge", 0.1279, 0.8724, 0.3849], ["Si", 0.3795, 0.6261, 0.3757], ["Ge", 0.6162, 0.3702, 0.3802], ["Si", 0.8766, 0.1278, 0.3786], ["Ge", 0.6308, 0.8717, 0.385], ["Si", 0.8745, 0.6256, 0.3805], ["Si", 1.0, 0.2517, 0.338], ["Ge", 0.2537, 0.9997, 0.3401], ["Si", 0.9997, 0.7514, 0.3395], ["Ge", 0.2475, 0.4952, 0.3383], ["Si", 0.494, 0.2469, 0.3381], ["Ge", 0.752, 0.9977, 0.3385], ["Si", 0.5044, 0.7551, 0.3381], ["Ge", 0.7487, 0.4987, 0.3386], ["Si", 0.1236, 0.1264, 0.2953], ["Si", 0.3764, 0.3736, 0.2953], ["Si", 0.1236, 0.6264, 0.2953], ["Si", 0.3764, 0.8736, 0.2953], ["Si", 0.6236, 0.1264, 0.2953], ["Si", 0.8764, 0.3736, 0.2953], ["Si", 0.6236, 0.6264, 0.2953], ["Si", 0.8764, 0.8736, 0.2953], ["Si", 0.9986, 0.0014, 0.2541], ["Si", 0.2514, 0.2486, 0.2541], ["Si", 0.9986, 0.5014, 0.2541], ["Si", 0.2514, 0.7486, 0.2541], ["Si", 0.4986, 0.0014, 0.2541], ["Si", 0.7514, 0.2486, 0.2541], ["Si", 0.4986, 0.5014, 0.2541], ["Si", 0.7514, 0.7486, 0.2541], ["Ge", 0.1236, 0.3736, 0.2119], ["Si", 0.3764, 0.1264, 0.2119], ["Ge", 0.1236, 0.8736, 0.2119], ["Si", 0.3764, 0.6264, 0.2119], ["Ge", 0.6236, 0.3736, 0.2119], ["Si", 0.8764, 0.1264, 0.2119], ["Ge", 0.6236, 0.8736, 0.2119], ["Si", 0.8764, 0.6264, 0.2119], ["Si", 0.9986, 0.2486, 0.1688], ["Ge", 0.2514, 0.0014, 0.1688], ["Si", 0.9986, 0.7486, 0.1688], ["Ge", 0.2514, 0.5014, 0.1688], ["Si", 0.4986, 0.2486, 0.1688], ["Ge", 0.7514, 0.0014, 0.1688], ["Si", 0.4986, 0.7486, 0.1688], ["Ge", 0.7514, 0.5014, 0.1688], ["Si", 0.1236, 0.1264, 0.1266], ["Si", 0.3764, 0.3736, 0.1266], ["Si", 0.1236, 0.6264, 0.1266], ["Si", 0.3764, 0.8736, 0.1266], ["Si", 0.6236, 0.1264, 0.1266], ["Si", 0.8764, 0.3736, 0.1266], ["Si", 0.6236, 0.6264, 0.1266], ["Si", 0.8764, 0.8736, 0.1266], ["Si", 0.9945, 0.0025, 0.0864], ["Si", 0.2588, 0.2484, 0.0854], ["Si", 0.9958, 0.5002, 0.0868], ["Si", 0.2507, 0.751, 0.084], ["Si", 0.5002, 0.0004, 0.0824], ["Si", 0.7505, 0.2511, 0.0854], ["Si", 0.4961, 0.5002, 0.0839], ["Si", 0.7518, 0.7497, 0.0841], ["Ge", 0.1229, 0.3722, 0.0479], ["Si", 0.3859, 0.1366, 0.039], ["Ge", 0.1132, 0.8749, 0.0441], ["Si", 0.376, 0.6273, 0.04], ["Ge", 0.6183, 0.3666, 0.0424], ["Si", 0.88, 0.133, 0.0438], ["Ge", 0.6316, 0.875, 0.0386], ["Si", 0.8756, 0.6209, 0.0429], ["Si", 0.0143, 0.2464, 0.0028], ["Ge", 0.2169, 0.0359, 0.0068], ["Si", 0.0118, 0.7275, 0.0019], ["Ge", 0.2165, 0.5162, 0.002], ["Si", 0.5342, 0.2304, 0.9923], ["Ge", 0.7571, 0.0211, 0.9959], ["Si", 0.5235, 0.7276, 0.9993], ["Ge", 0.7278, 0.5112, 0.9998], ["O", 0.9243, 0.7825, 0.9671], ["O", 0.6238, 0.4485, 0.7115], ["Ge", 0.8624, 0.3718, 0.9237], ["O", 0.1608, 0.5998, 0.6446], ["O", 0.4611, 0.0448, 0.931], ["O", 0.8252, 0.3495, 0.7502], ["Ca", 0.61, 0.0344, 0.7834], ["O", 0.2193, 0.4281, 0.9559], ["O", 0.2124, 0.8457, 0.6544], ["Ca", 0.5665, 0.4003, 0.8994], ["O", 0.8548, 0.8221, 0.8841], ["O", 0.8363, 0.7019, 0.5635], ["Ge", 0.0959, 0.0683, 0.5878], ["O", 0.0146, 0.5046, 0.7462], ["O", 0.6441, 0.1339, 0.9827], ["O", 0.392, 0.9097, 0.5461], ["O", 0.4119, 0.5365, 0.656], ["Ge", 0.1767, 0.9262, 0.8802], ["O", 0.0097, 0.7508, 0.7006], ["O", 0.6121, 0.6781, 0.678], ["O", 0.6237, 0.8272, 0.535], ["Ge", 0.1792, 0.5051, 0.7572], ["O", 0.5961, 0.4258, 0.7908], ["O", 0.6684, 0.5243, 0.6167], ["O", 0.832, 0.9917, 0.9479], ["Ge", 0.5784, 0.2033, 0.6694], ["O", 0.9556, 0.9794, 0.4634], ["Ge", 0.759, 0.2203, 0.8468], ["O", 0.6922, 0.298, 0.6492], ["Ge", 0.3563, 0.5815, 0.4959], ["O", 0.2568, 0.9434, 0.9649], ["O", 0.4683, 0.7906, 0.9585], ["O", 0.7646, 0.0532, 0.8384], ["O", 0.8527, 0.4935, 0.6743], ["O", 0.0147, 0.3051, 0.6911], ["Ge", 0.0769, 0.7724, 0.7493], ["Ge", 0.318, 0.154, 0.8428], ["O", 0.6385, 0.1285, 0.4363], ["Ge", 0.6309, 0.4564, 0.5697], ["Ge", 0.8235, 0.7212, 0.7915], ["O", 0.0884, 0.0562, 0.5344], ["O", 0.462, 0.0776, 0.8395], ["Ge", 0.9242, 0.415, 0.7145], ["O", 0.2166, 0.7275, 0.5708], ["O", 0.108, 0.143, 0.9842], ["O", 0.3853, 0.7511, 0.7004], ["O", 0.1152, 0.6342, 0.9855], ["O", 0.6209, 0.6178, 0.431], ["Ge", 0.494, 0.5427, 0.794], ["Ge", 0.6634, 0.3333, 0.753], ["Ge", 0.529, 0.9481, 0.5222], ["O", 0.008, 0.9492, 0.6085], ["O", 0.7416, 0.4506, 0.9477], ["O", 0.8774, 0.2117, 0.9158], ["O", 0.6871, 0.2222, 0.7964], ["O", 0.2441, 0.0533, 0.6084], ["O", 0.2437, 0.1237, 0.7956], ["Ge", 0.2362, 0.0026, 0.6595], ["Ge", 0.4636, 0.6851, 0.6585], ["O", 0.09, 0.8333, 0.9135], ["O", 0.3568, 0.3062, 0.8487], ["O", 0.2992, 0.7098, 0.4682], ["Ge", 0.721, 0.1638, 0.5513], ["O", 0.8393, 0.1515, 0.5147], ["O", 0.9787, 0.4691, 0.902], ["Ge", 0.8961, 0.8379, 0.5886], ["Ge", 0.3822, 0.9048, 0.9356], ["O", 0.7753, 0.7382, 0.4743], ["O", 0.724, 0.8397, 0.809], ["O", 0.9277, 0.2278, 0.8363], ["O", 0.1269, 0.0859, 0.6856], ["Ge", 0.3794, 0.313, 0.5982], ["O", 0.1243, 0.2759, 0.8911], ["O", 0.125, 0.1244, 0.4348], ["O", 0.131, 0.6164, 0.4226], ["O", 0.232, 0.4354, 0.7111], ["O", 0.783, 0.875, 0.6258], ["O", 0.5325, 0.6775, 0.7695], ["O", 0.7783, 0.7115, 0.7393], ["Ge", 0.7269, 0.7089, 0.5254], ["Ge", 0.627, 0.7282, 0.7291], ["O", 0.8131, 0.5919, 0.8181], ["O", 0.2508, 0.485, 0.5183], ["O", 0.7912, 0.1155, 0.5953], ["Ge", 0.0923, 0.7461, 0.6559], ["O", 0.1518, 0.4329, 0.8057], ["O", 0.3229, 0.8533, 0.8899], ["O", 0.6213, 0.0534, 0.6573], ["Ge", 0.7499, 0.9062, 0.8577], ["O", 0.7693, 0.3733, 0.8711], ["O", 0.4788, 0.4144, 0.5728], ["O", 0.0013, 0.7223, 0.6122], ["O", 0.6105, 0.9173, 0.8834], ["O", 0.2399, 0.0791, 0.8813], ["Ge", 0.0049, 0.1691, 0.6649], ["O", 0.4537, 0.7644, 0.6128], ["O", 0.5825, 0.8864, 0.7272], ["O", 0.6167, 0.6223, 0.9841], ["O", 0.2523, 0.3815, 0.6222], ["O", 0.4458, 0.2329, 0.6397], ["Ge", 0.3702, 0.7636, 0.5668], ["O", 0.4459, 0.4911, 0.4632], ["Ge", 0.2624, 0.4851, 0.6624], ["O", 0.4462, 0.5323, 0.846], ["O", 0.8713, 0.9128, 0.5401], ["O", 0.3457, 0.4902, 0.78], ["Ge", 0.2218, 0.324, 0.5172], ["O", 0.0716, 0.3039, 0.5224], ["Ge", 0.9403, 0.8876, 0.9248], ["O", 0.3741, 0.0114, 0.6868], ["Ge", 0.2964, 0.4523, 0.8351], ["O", 0.9686, 0.7875, 0.7871], ["Ge", 0.9997, 0.1782, 0.8826], ["O", 0.4377, 0.6528, 0.535], ["O", 0.1918, 0.6657, 0.758], ["Ge", 0.7692, 0.0277, 0.6394], ["O", 0.6302, 0.198, 0.8843], ["O", 0.7132, 0.3251, 0.5527], ["Ca", 0.9376, 0.4425, 0.824], ["Ge", 0.5469, 0.0634, 0.8867], ["O", 0.5842, 0.2088, 0.7244], ["O", 0.3104, 0.2464, 0.5552], ["Ge", 0.7008, 0.4538, 0.6644], ["O", 0.3889, 0.9329, 0.7708], ["Ge", 0.4215, 0.8948, 0.7197], ["O", 0.9536, 0.3477, 0.9729], ["O", 0.2218, 0.5139, 0.8782], ["O", 0.4922, 0.3105, 0.9548], ["O", 0.1562, 0.9116, 0.744], ["O", 0.0336, 0.1971, 0.6125], ["O", 0.5847, 0.09, 0.5395], ["Ca", 0.8915, 0.3748, 0.5088], ["O", 0.7963, 0.3173, 0.4536], ["O", 0.0155, 0.0213, 0.8867], ["Ge", 0.9431, 0.0285, 0.5141], ["O", 0.6722, 0.5551, 0.5291], ["O", 0.965, 0.5179, 0.4705], ["O", 0.493, 0.9648, 0.4699], ["O", 0.8704, 0.0885, 0.6758], ["Ge", 0.1066, 0.6053, 0.5793], ["Ge", 0.2361, 0.9662, 0.7865], ["O", 0.2845, 0.2734, 0.4693], ["O", 0.172, 0.8879, 0.827], ["Ge", 0.1328, 0.4258, 0.9112]]}, "definitions": "The barrier for holes is the channel's valence edge less the insulator's, and that for electrons is the insulator's conduction edge less the channel's. By our own rule, the glass's valence edge passes over one filled level for every 20 anions, which in oxides usually puts it 0.2 to 0.7 eV under the highest, and with nitrogen can put it further. Its conduction edge passes over up to as many empty levels that are spread over fewer than ten atoms.", "notes_on_the_results": {"why_null": "Most of this design's stacks have no gap, so charge can cross their interfaces and pin the line-up. The mean barriers are left null, as are those of each stack with no gap."}, "run_times": ["r²SCAN and HSE06 on the channel's crystal in our DFT code (8 atoms): 120 s on 16 vCPUs (Intel Xeon).", "melt, quench and vibrations of the glass with PET-MAD, 6 runs (116 atoms): 1,270 to 2,792 s each on 4 vCPUs (AMD EPYC, Intel Xeon).", "r²SCAN relaxation of the glass in our DFT code, 6 runs (116 atoms): 188 to 1,297 s each on 16 vCPUs (AMD EPYC, Intel Xeon).", "levels of the glass in our DFT code, once with HSE06 and twice with dielectric-dependent PBE0, 6 runs (116 atoms): 676 to 1,976 s each on 16 vCPUs (AMD EPYC, Intel Xeon).", "melt and quench of the insulator on the channel with PET-MAD, 10 runs (232 atoms): 1,147 to 1,964 s each on 16 vCPUs (AMD EPYC).", "r²SCAN relaxation of the stack in our DFT code, 10 runs (232 atoms): 251 to 409 s each on 16 vCPUs (AMD EPYC, Intel Xeon)."]}